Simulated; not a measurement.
{"step": "SiCl2CH3* → CH3* + SiCl2*", "face": "W(110)", "about": "Part of a network of reactions for the thermal atomic layer deposition of W on itself. The slab was cut from the crystal at rev-vdW-DF2's lattice (a = 3.172 Å), and is 6.7 Å thick, with its lowest 50% of atoms held. In rev-vdW-DF2's tests of this slab with Cl, CO and an adatom, a finer k-mesh than the energies' moved an energy of adsorption by up to 0.04 eV (2.1%), a wider cell (where the site was the same) by 0.010 eV (0.5%), and more held layers by 0.02 eV (0.8%), where the percentages are of those energies' mean size.", "method": "Plane-wave PAW DFT in our DFT code. rev-vdW-DF2 made the structures and vibrations, from starts that learned potentials proposed, and r²SCAN+rVV10, optB88-vdW and RPBE are single points on those structures. optB88-vdW is close kin to rev-vdW-DF2, so their agreement shows little, and RPBE has no dispersion, so it binds large fragments too weakly. A star marks what is adsorbed. Each fragment is alone in its cell on a clean face, where a film that grows is crowded and rough. Energies are electronic, with no zero-point energy unless they say so. The slab is W64, with its lowest 32 atoms held, in a cell of 1.14 nm² by 25 Å, with a dipole correction. Its k-mesh is 3×3 for structures and 3×3 for energies, which are extrapolated from a Gaussian smearing of 0.2 eV. Each energy had a search for lower electronic states. rev-vdW-DF2's also tested for a magnet, and the other methods have spin only where it found one. Wavenumbers are with the slab held still, so by the reduced mass the stretch of a bond to one of its atoms is too low, by up to about half where that atom is much the lighter. Reactants and products are each at their lowest found, and apart, from runs that aren't among those timed here. Atoms count as bonded within 1.22 times the sum of their covalent radii plus 0.1 Å, and hollows of different stacking aren't told apart.", "search": "The learned potential PET-MAD began 36 scans and 80 guesses with the bonds half made, and refined the lowest. Another learned potential climbed from 32 copies of the lowest tops. DFT tried 3 of the lowest paths, and a lower one may exist. Moves between sites and conformers are taken to be faster than the step. One calculator jumped between all these structures, which is the likely cause of any warning on its trajectory's energy.", "known_errors": ["Against 15 barriers of small molecules on Ru, Rh, Ir and NiAl, derived from measurements (three are those of functionals that match molecular beams, one of them RPBE), the mean absolute error was 0.41 eV (46% of the mean size) in rev-vdW-DF2, 0.50 (55%) in r²SCAN+rVV10, 0.35 (39%) in optB88-vdW and 0.16 (18%) in RPBE. On average rev-vdW-DF2 put the 7 from the gas 0.56 eV (77%) too low, the 5 splittings on the surface 0.29 eV (31%) too low and the 3 recombinations 0.28 eV (22%) too high. In rev-vdW-DF2, 29 differences between them of over 0.2 eV (0.87 on average) were 58% off, and 86% had the right sign. So rev-vdW-DF2 missed our pass mark (0.2 eV and 25%, with differences under 50% off and 85% right in sign). RPBE met it. Trends between faces are barely tested. No measured case had a halogen, a precursor or a large ligand, or was on Mo or a silicide.", "A random 162 steps were searched again on PET-MAD alone, about three times as hard and from another seed. In rev-vdW-DF2 its top was over 0.1 eV lower (about 14% of a typical barrier) in 24, and that much higher in 11. Only 10 of the lower ones were converged saddles that lead to the products, and those were at most 0.5 eV lower.", "As a test of the program alone, VASP made r²SCAN+rVV10 single points on the same structures for 1099 steps of smaller fragments without spin. Its barriers differed from our DFT code's by a mean 0.004 eV (0.6% of their mean size), and by at most 0.03."], "outcome": "On the lowest proposed path DFT couldn't converge this step's saddle, so the barrier is only an estimate, which may be too high or too low. The top is no stationary point: DFT relaxed it with its reacting coordinates held where PET-MAD's path was highest, and with springs on any other bond within the adsorbate that was about to part. ", "reaction_energy_eV": {"rev-vdW-DF2": -0.08, "r²SCAN+rVV10": -0.2, "optB88-vdW": 0.09, "RPBE": 0.19, "range": "0.39 eV, 279% of their mean size (0.29 eV without RPBE)", "signs": "differ"}, "in_rev-vdW-DF2": {"apart": {"SiCl2CH3*": "Si to 3 W; Cl to 1 W (×2)", "CH3*": "C to 3 W", "SiCl2*": "Cl to 1 W (×2); Si to 3 W"}, "at_the_top": {"bonds_to_the_slab_Å": {"C1–W(s)": [2.44], "Si5–W(s)": [2.4, 2.78, 3.06], "Cl7–W(s)": [2.58]}, "own_bonds_Å": {"C1–H2": 1.1, "C1–H3": 1.11, "C1–H4": 1.1, "C1–Si5": 2.4, "Si5–Cl6": 2.09, "Si5–Cl7": 2.23}, "bader_charge_e": -0.6, "bader_charges_e": {"C1": -0.47, "H2": 0.04, "H3": 0.0, "H4": 0.04, "Si5": 1.21, "Cl6": -0.72, "Cl7": -0.69}, "work_function_eV": {"clean": 5.02, "with_it": 4.97}, "d_band_centre_of_the_bonded_atoms_when_clean_eV": 0.0, "largest_move_of_a_slab_atom_Å": 0.19, "wavenumbers_cm-1": "315i 48 71 79 98 129 159 181 189 231 284 350 453 530 678 1104 1295 1374 2786 2987 3063", "structure_Å": "C1 0.00 0.00 2.60; H2 -0.75 -0.38 3.31; H3 0.46 -0.90 2.14; H4 0.78 0.57 3.11; Si5 -1.46 1.85 2.13; Cl6 -1.10 2.64 4.03; Cl7 -3.28 0.65 2.60; W(s) -0.26 0.27 0.18; W(s) -3.03 0.23 0.06; W(s) -1.20 2.89 -0.01"}}, "notes": ["Past the top further bonds part, to give CH3* + SiCl* + Cl*, so the path doesn't end at the equation's products, and any backward rate follows only from detailed balance."], "run_times": ["a search for a fragment's poses with the learned potential PET-MAD (71 atoms): 460 s on 16 vCPUs (Intel Xeon).", "a search for a step's saddles with the learned potential PET-MAD (71 atoms): 2,681 s on 16 vCPUs (Intel Xeon).", "rev-vdW-DF2 search for a saddle and its ends in our DFT code, with the learned potential PET-MAD choosing the steps, 2 runs (71 atoms): 1,283 to 21,669 s each on 16 vCPUs (AMD EPYC, Intel Xeon).", "rev-vdW-DF2 relaxation of a slab in our DFT code (64 atoms): 78 s on 16 vCPUs (Intel Xeon).", "rev-vdW-DF2 single point on a slab in our DFT code, with a search for lower electronic states, 3 runs (64 to 71 atoms): 122 to 703 s each on 16 vCPUs (AMD EPYC, Intel Xeon).", "r²SCAN+rVV10 single point on a slab in our DFT code, with a search for lower electronic states, 2 runs (64 to 71 atoms): 151 to 603 s each on 16 vCPUs (AMD EPYC, Intel Xeon).", "optB88-vdW single point on a slab in our DFT code, with a search for lower electronic states, 2 runs (64 to 71 atoms): 45 to 64 s each on 16 vCPUs (AMD EPYC).", "RPBE single point on a slab in our DFT code, with a search for lower electronic states, 2 runs (64 to 71 atoms): 29 to 95 s each on 16 vCPUs (AMD EPYC, Intel Xeon).", "searches for saddles and their ends with a learned potential, and not DFT (71 atoms): 29 s on one shared H100.", "rev-vdW-DF2 force constants of an adsorbate by finite differences in our DFT code, 2 runs (71 atoms): 408 to 1,494 s each on 16 vCPUs (AMD EPYC, Intel Xeon)."]}